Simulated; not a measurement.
{"formula": "LiMgAsO4", "space_group": "Pnma", "property": "electronic permittivity and Born charges", "method": {"name": "HSE06 perturbation theory, with the ions held, on the structure from r²SCAN", "program": "dft", "known_error": "In our tests of HSE06 on 19 crystals without moments, the electronic permittivity was typically 2% from the measured one, and at worst 35% too low."}, "notes": ["The indices and the reflectance, at normal incidence, hold well below the gap and above the vibrations, and the polarisability is by Clausius and Mossotti's relation. A single permittivity is a mean over directions, and the single index and the reflectance follow from the mean electronic permittivity. The principal indices are listed lowest first, and the birefringence is their spread.", "Tensors have x along a and y in the plane of a and b, and a Born tensor is that of the atom at its site's listed position, with a row for each direction of the field. An element's sites are numbered in the structure's order.", "The structure's stability wasn't tested in HSE06.", "The remaining notes are on the crystal's structure and ground state.", "The gap in r²SCAN is typically 20 to 30% too narrow, by our tests."], "structure": {"cell": {"a": 10.404, "b": 5.958, "c": 4.866}, "sites": [["Li", "4a", 0, 0, 0], ["Mg", "4c", 0.2257, 0.25, 0.4921], ["As", "4c", 0.4063, 0.25, 0.9325], ["O", "4c", 0.0555, 0.25, 0.7046], ["O", "4c", 0.4026, 0.25, 0.2766], ["O", "8d", 0.1701, 0.531, 0.2773]], "relaxed_in": "r²SCAN", "starting_structure": "a calculated one from the Materials Project"}, "values": {"electronic_permittivity": 2.79, "refractive_index": 1.67, "principal_refractive_indices": [1.654, 1.657, 1.699], "birefringence": 0.045, "reflectance_below_the_gap": 0.063, "electronic_polarisability_Å3_per_formula_unit": 6.73, "electronic_permittivity_tensor": [[2.75, 0, 0], [0, 2.74, 0], [0, 0, 2.89]], "born_charges_e": [{"site": "Li", "mean": 1.11, "tensor": [[0.91, -0.24, 0.07], [-0.18, 1.07, -0.12], [-0.07, 0.07, 1.34]]}, {"site": "Mg", "mean": 2.18, "tensor": [[2.42, 0, 0.09], [0, 2.13, 0], [-0.1, 0, 2.0]]}, {"site": "As", "mean": 3.2, "tensor": [[3.09, 0, 0.03], [0, 3.28, 0], [0.08, 0, 3.25]]}, {"site": "O1", "mean": -1.6, "tensor": [[-2.04, 0, -0.11], [0, -1.37, 0], [-0.02, 0, -1.37]]}, {"site": "O2", "mean": -1.62, "tensor": [[-1.33, 0, 0.08], [0, -1.3, 0], [0.17, 0, -2.22]]}, {"site": "O3", "mean": -1.64, "tensor": [[-1.52, 0.23, 0.2], [0.34, -1.9, -0.09], [0.19, -0.01, -1.5]]}]}, "ground_state": {"method": "r²SCAN", "program": "dft", "energy_above_hull_meV_per_atom": 3, "magnetic_order": "none"}, "run_times": {"this_property": ["HSE06 single point (28 atoms, 8 k-points): 16 s on 16 vCPUs (AMD EPYC).", "HSE06 DFPT permittivity and Born charges with their ground state (28 atoms, 8 k-points, further k-points of its own for the field's response): 61 s on 16 vCPUs (AMD EPYC).", "Together these used 21 vCPU-minutes."]}}